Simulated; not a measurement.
{"formula": "Cs5Tl2Br12", "space_group": "P-1", "property": "Bader charges", "method": {"name": "r²SCAN+rVV10, with Bader's analysis of the density", "program": "our DFT code", "known_error": "In our tests on over 100 crystals, our DFT code's and VASP's mean charges of an element differed by 0.01 e in the median, and by about 0.3 e at most, in perchlorates, where our DFT code's match a calculation with all the electrons."}, "notes": ["Sites are numbered by element in the order of the structure's list, and are given only where an element's atoms differ by 0.05 e or more.", "A Bader charge is not an oxidation state: in a salt it's usually smaller, and in an alloy it also counts how the atoms share the space.", "Our own script averages the atoms' charges, and gives any maximum of the density on a bond between two like atoms of a non-metal or metalloid to those atoms.", "The values leave out spin–orbit coupling.", "The remaining notes are on the crystal's structure and ground state.", "Where the moments lie on non-metals, the gap in r²SCAN+rVV10 can be far narrower than a hybrid functional's.", "r²SCAN+rVV10 can choose the wrong magnetic order, or give one to a crystal that really has none."], "caution": "The crystal's structure or ground state is in some doubt; see the notes after the results.", "structure": {"cell": {"a": 10.472, "b": 9.54, "c": 10.2, "alpha": 66.55, "beta": 74.63, "gamma": 58.86}, "sites": [["Cs", "1a", 0, 0, 0], ["Cs", "2i", 0.2818, 0.1972, 0.4182], ["Cs", "2i", 0.3661, 0.2946, 0.8907], ["Tl", "2i", 0.2348, 0.73, 0.3977], ["Br", "2i", 0.0626, 0.06, 0.2956], ["Br", "2i", 0.0555, 0.5627, 0.0672], ["Br", "2i", 0.1219, 0.5417, 0.59], ["Br", "2i", 0.3243, 0.6073, 0.1836], ["Br", "2i", 0.3807, 0.9637, 0.8059], ["Br", "2i", 0.4397, 0.7247, 0.4998]], "relaxed_in": "r²SCAN+rVV10", "starting_structure": "a calculated one from the Alexandria database"}, "values": {"mean_charges_e": {"Cs": 0.85, "Tl": 1.06, "Br": -0.53}, "charges_of_unlike_sites_e": {"Br1": -0.49, "Br2": -0.42, "Br3": -0.47, "Br4": -0.49, "Br5": -0.84, "Br6": -0.51}, "mean_basin_volumes_Å3": {"Cs": 39.9, "Tl": 23.3, "Br": 42.0}}, "ground_state": {"method": "r²SCAN+rVV10", "program": "our DFT code", "energy_above_hull_meV_per_atom": 109, "magnetic_order": "ferromagnetic", "kind_of_order_is_decided_in_this_method": false}, "notes_on_the_results": {"notes": ["The basins leave out 6% of the cell, where the density is under 0.001 electrons per bohr³.", "The remaining notes are on the crystal's structure and ground state.", "The crystal's relaxation moved far from the starting structure.", "The magnetic order is undecided, since the lowest states are too close to rank with confidence.", "The gap depends on the order: in r²SCAN+rVV10 and on the same k-points, another state, with opposed spins and no net moment, has a gap that is 0.08 eV wider."]}, "run_times": {"this_property": ["Our DFT code, r²SCAN+rVV10 single point with Bader charges (19 atoms, 4×4×4 k-mesh, spin-polarised): 90 s on 16 vCPUs (Intel Xeon)."]}}